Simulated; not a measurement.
{"formula": "EuHfS3", "space_group": "Pnma", "property": "magnetic ground state among collinear orders", "method": {"name": "r²SCAN", "program": "dft", "known_error": "On compounds whose moments are Eu's in our tests, it told rightly whether a magnet has a net moment or is an antiferromagnet in 40 of 65, gave a net moment to 25 of the 51 antiferromagnets, and gave moments to all 6 that have no magnetic order. Its competing phases and elements may have used one too. Put on one zero, their energies agreed within 0.13 meV per atom in nine of ten, but about one magnetic run in fifty ended in another state."}, "notes": ["The moments are spins alone, and a site's is that within a sphere whose radius is about 0.4 of its atom's shortest bond.", "The values with spin–orbit coupling rest on a further run, with no atom moved and the spins started along c. All the others leave it out.", "r²SCAN can make the volume of a compound of divalent Eu 5% too small.", "r²SCAN puts europium's filled 4f states too high, so the real gap may be much wider than r²SCAN's.", "With spin–orbit coupling a gap in r²SCAN is usually too narrow, so it needn't be nearer the real one than the gap without."], "caution": "Some of these results are doubtful; see the notes after them.", "values": {"magnetic_order": "antiferromagnetic", "kind_of_order_is_decided_in_this_method": true, "net_moment_μB_per_formula_unit": 0.0, "site_moments_μB": {"Eu": [6.75, -6.75]}, "with_spin_orbit": {"sizes_of_spin_moments_μB": {"Eu": 6.7}}, "without_it_on_the_same_k_points": {"sizes_of_spin_moments_μB": {"Eu": 6.75}}, "list_of_orders": [{"order": "the ground state's order (spins opposed in none of the Eu–Eu pairs at 4.58 Å, all at 5.00 Å and all at 6.27 Å)", "energy_meV_per_magnetic_atom": -5.6}, {"order": "spins opposed in all of the Eu–Eu pairs at 4.58 Å, all at 5.00 Å and none at 6.27 Å", "energy_meV_per_magnetic_atom": -4.9}, {"order": "spins opposed in half of the Eu–Eu pairs at 4.58 Å, none at 5.00 Å and half at 6.27 Å", "energy_meV_per_magnetic_atom": -4.1}, {"order": "spins opposed in none of the Eu–Eu pairs at 4.58 Å, half at 5.00 Å and half at 6.27 Å", "energy_meV_per_magnetic_atom": -3.9}, {"order": "parallel spins", "energy_meV_per_magnetic_atom": 0}]}, "structure": {"cell": {"a": 7.09, "b": 9.639, "c": 6.607}, "sites": [["Eu", "4c", 0.0901, 0.25, 0.469], ["Hf", "4a", 0, 0, 0], ["S", "4c", 0.4768, 0.25, 0.6089], ["S", "8d", 0.1933, 0.5543, 0.6859]], "relaxed_in": "r²SCAN", "starting_structure": "a calculated one from the Materials Project"}, "ground_state": {"method": "r²SCAN", "program": "dft", "energy_above_hull_meV_per_atom": 0}, "notes_on_the_results": {"notes": ["By their coarse meshes of k-points, the list's energies can be several meV off.", "Spins are parallel out to 4.58 Å, and opposed in all of the Eu–Eu pairs at 5.00 Å and in none at 5.13 Å. The spins form alternating (010) layers, 4.8 Å apart. The pairs that S bridges at over 140° are Eu–S–Eu at 6.27 Å (155°), all opposed.", "This is the lowest state found from 13 collinear starts. The list's distances and energies, per Eu, are from rougher runs with fewer k-points, on the structure relaxed from parallel spins. With the full k-points, and relaxed only where that promised a gain, this state lies 5.5 meV per Eu below parallel spins. Relaxing this order promised next to no gain, so its structure is the one to which the parallel start relaxed. The list leaves out further states, from −3.9 up."]}}